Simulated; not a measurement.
{"property": "formation energy and charge levels of a defect in a 2D semiconductor or insulator", "host": "monolayer SnS (puckered)", "formula": "SnS", "defect": "an adatom of Na", "symbol": "Na_ad", "series": ["Adatoms on monolayer SnS, with what is put in changing", "Monolayers with Na as an adatom, with the host changing"], "method": "Plane-wave PAW DFT in our DFT code, on a free-standing monolayer that repeats only in its plane, with no symmetry and no vibrations. r²SCAN+rVV10 made 76 rough relaxations in a cell of 48 sites at one k-point, from different sites, remade bonds, random moves and net spins, and from the lowest neutral shapes among 120 relaxations in a learned potential. The search had no starts from the learned potential PET-MAD. In 3,051 other cases its starts gave a neutral form over 0.1 eV (4% of a typical gap) below the other first starts' in 1.0%, and such a form of another defect in 2.4%. That test covered only neutral states. r²SCAN+rVV10 relaxed the lowest few at each charge in the main cell of 100 sites at Γ, and HSE06, which has no dispersion here, relaxed the lowest few of those, and each charge's shape at the next. r²SCAN+rVV10 also tried HSE06's lowest. rev-vdW-DF2 relaxed only r²SCAN+rVV10's lowest, or failing that HSE06's. Each of these three functionals has its own lattice, which is held. Forces were brought under 0.025 eV/Å. The charges from −2 to +2 were tried. The screened hybrid is a single point on HSE06's structure. It is r²SCAN with a share of exact exchange that follows the sheet's calculated screening, from 10% at short range to 100% at long range. Spin–orbit coupling is only in the values that name it, which are single points with any moment along the normal. Each listed charge's lowest state in the main cell was tested by our DFT code's search for lower electronic states. A charged cell is corrected to a lone defect by our own form of the dielectric-slab correction (after Komsa and others, Phys. Rev. X 4, 031044), with r²SCAN+rVV10's static polarisabilities and the far atoms' potentials. The large cell has 196 sites.", "lab_check_and_known_error": "This kind missed its lab check for levels, sites and ionisation energies, and passed it for the type of doping. The levels were measured by tunnelling in Mo and W dichalcogenides on substrates, while these sheets are free, and are themselves uncertain by 0.1 to 0.35 eV. With spin–orbit shifts added, HSE06's one-electron levels missed 21 measured depths by 0.30 eV on average (14% of the gap, against a mark of 10%), mostly by being shallower, and ordered 87% of clearly different pairs rightly. Its charge transition levels missed 12 by 0.29 eV (15%), the screened hybrid's by 0.27 (14%), and both ordered only 55% rightly. HSE06 had the measured type of doping in 24 of 26 cases, and the site, shape or spin in 10 of 14, some of them measured on thicker crystals, and two hosts' ionisation energies missed by 3% on average. Before doubtful measurements were set aside those were 25 of 29, 10 of 15 and, for three hosts, 6%. No formation energy was checked against a measurement. In r²SCAN+rVV10, and mostly in Mo and W dichalcogenides, a cell about twice as large moved formation energies and levels by 0.02 eV on average (under 1% of the mean energy or gap), though a shallow carrier's can move by 0.2. In that functional VASP repeated 49 formation energies to 0.02 eV on average (0.7% of their mean size), and 99 levels to under 0.01 eV (0.3% of the gap). In 59 cases from across this kind, a search with three times the starts found an HSE06 state that was over 0.1 eV lower (4% of a typical gap) at 10 of 195 charges, by up to 0.85 eV, though at none in a Mo or W dichalcogenide.", "definitions": "A defect counts as named while its guests stay near their sites and no other atom leaves its own by most of a bond. Other defects of the same atoms, such as swaps, weren't searched in full. Charge transition levels are thermodynamic, between the lowest shapes and spins found at each charge, and include the weakly screened energy of charging a sheet in vacuum. Of the band gaps, only the screened hybrid's and G₀W₀'s have that energy too, so a level just beyond another method's edge (a negative depth) can be inside a free sheet's gap. The screened hybrid's depths can be a few tenths of an eV too large, as its gap is mostly wider than G₀W₀'s and lacks spin–orbit coupling. A substrate or a dielectric would narrow the gap, and make donors and acceptors shallower. A carrier spreads over the cell if its mean weight on the outer half of the atoms is over 60% of that on all. A charge that is only such a carrier isn't counted, and a method that doesn't hold a charge has no value for its levels. A defect that is positive at mid-gap acts as a donor, and one that is negative as an acceptor, while a neutral one may still be a deep trap. There two charges are given where a level lies within 0.1 eV, and a neutral defect's spread carrier counts as given up. The screening length is 2π times the in-plane polarisability. One-electron levels are Kohn–Sham eigenvalues above that method's valence band, aligned by the far atoms with no charge correction. They're among the ten bands on either side of the last filled one, less those that spread over the cell. Without spin or spin–orbit coupling each holds two electrons. HSE06's solid reservoirs have r²SCAN+rVV10's cells, which are scaled to its own minimum unless they hold layers, chains or molecules. In a limit that is rich in one of the host's elements, the monolayer sets the other's, and no further compound is considered. A method in which the monolayer is unstable against its elements has no such limits. Heights count from the bent sheet, and nearest atoms are in Å from the defect's middle, with z along the normal. Moments are Hirshfeld's. A small v is a vacancy.", "notes": ["Na_ad(0) is counted, in r²SCAN+rVV10 and the runs that start from it, with another shape. There: One Na lies 2.12 Å beyond the sheet's outer plane of atoms, with 1 S at 2.74 Å and 2 Sn at 3.33 Å.", "At the charge +2, r²SCAN+rVV10 didn't hold a further hole at the defect.", "At the charge -2, r²SCAN+rVV10 didn't hold a further electron at the defect.", "In the screened hybrid the charge -1 isn't listed as stable, since it's the lowest only at Fermi levels where the perfect sheet itself traps carriers, or within 0.05 eV of those."], "host_values": {"lattice_constants_Å": {"HSE06": [3.965, 4.439], "r²SCAN+rVV10": [3.959, 4.353], "rev-vdW-DF2": [4.053, 4.243]}, "bonds_in_HSE06_Å": {"Sn–S": [2.57, 2.66]}, "band_gap_eV": {"HSE06": 2.23, "screened hybrid": 3.08, "r²SCAN+rVV10": 1.87, "rev-vdW-DF2": 1.51, "r²SCAN+rVV10 with spin–orbit coupling": 1.79, "G₀W₀ from r²SCAN, on HSE06's structure": 3.07}, "valence_band_from_the_vacuum_eV": {"HSE06": -5.21, "screened hybrid": -5.67, "r²SCAN+rVV10": -4.95, "rev-vdW-DF2": -4.79, "r²SCAN+rVV10 with spin–orbit coupling": -4.96}, "static_screening_length_in_r²SCAN+rVV10_Å": 79.6, "carriers_trapped_by_the_perfect_sheet": {"about": "In the same cells and methods, the sheet with no defect was searched for a pair of holes or of electrons that traps itself, from joined atoms and broken bonds, and in HSE06 for a single carrier, from a few distortions. A positive depth means that they are lower trapped than in the band, and a negative one that the state is metastable. No barrier to trapping was calculated, and none of this was checked against a measurement.", "states": [{"carriers": "an electron", "structure_in_HSE06": "Of the host's atoms, these have drawn together: S–Sn from 3.37 to 2.67 Å. Of the host's atoms, these have drawn apart: S–Sn from 2.66 to 3.12 Å, S–Sn from 2.66 to 3.15 Å and S–Sn from 2.66 to 3.26 Å. The sheet bends by 0.3 Å across the cell. The largest moment is 0.31 μB, on Sn.", "transition": "(0/-1)", "below_the_conduction_band_eV": {"HSE06": -0.44, "screened hybrid": -0.01}}, {"carriers": "two electrons", "structure_in_HSE06": "Of the host's atoms, these have drawn together: S–Sn from 3.37 to 2.61 Å, S–Sn from 3.37 to 2.69 Å, S–Sn from 3.37 to 2.75 Å and Sn–Sn from 4.16 to 3.01 Å. Of the host's atoms, these have drawn apart: S–Sn from 2.66 to 3.18 Å, S–Sn from 2.66 to 3.24 Å and S–Sn from 2.66 to 3.52 Å. The sheet bends by 0.4 Å across the cell.", "transition": "(0/-2)", "below_the_conduction_band_eV": {"HSE06": -0.16, "screened hybrid": 0.28, "r²SCAN+rVV10": -0.3}}, {"carriers": "a hole", "structure_in_HSE06": "No bond is made or broken. The sheet bends by 0.2 Å across the cell. The largest moment is 0.32 μB, on Sn.", "transition": "(+1/0)", "above_the_valence_band_eV": {"HSE06": -0.15, "screened hybrid": 0.23}}, {"carriers": "two holes", "structure_in_HSE06": "Of the host's atoms, these have drawn together: S–Sn from 3.37 to 2.60 Å (×2). Of the host's atoms, these have drawn apart: S–Sn from 2.66 to 3.47 Å (×2). The sheet bends by 0.5 Å across the cell.", "transition": "(+2/0)", "above_the_valence_band_eV": {"HSE06": -0.08, "screened hybrid": 0.26, "r²SCAN+rVV10": -0.36}}]}, "formation_energy_eV_per_formula_unit": {"HSE06": -0.82, "r²SCAN+rVV10": -0.77, "rev-vdW-DF2": -0.83}}, "formation_energy_when_neutral_eV": {"caution": "Some of these results are doubtful; see the notes after them.", "from bcc Na": {"HSE06": 0.4, "r²SCAN+rVV10": 0.23, "rev-vdW-DF2": 0.17, "r²SCAN+rVV10 in the large cell": 0.25}, "notes_on_the_results": {"caution": ["A carrier spreads over the cell, so this value depends on the cell's size. In r²SCAN+rVV10 it moves by +0.03 eV from Γ to the zone's boundary. At the charge 0, r²SCAN+rVV10 has another shape or spin than HSE06, and rev-vdW-DF2 starts from that."]}}, "energy_released_as_the_free_neutral_atom_joins_the_sheet_eV": {"HSE06": 0.65, "r²SCAN+rVV10": 0.9, "rev-vdW-DF2": 0.85, "r²SCAN+rVV10 in the large cell": 0.89}, "charge_with_the_Fermi_level_at_mid_gap": {"HSE06": "+1", "screened hybrid": "+1", "r²SCAN+rVV10": "+1", "rev-vdW-DF2": "+1"}, "charges_stable_within_the_gap": {"HSE06": [1, 0], "screened hybrid": [1, 0]}, "charge_transition_levels": [{"transition": "(+1/0)", "caution": "Some of these results are doubtful; see the notes after them.", "from_the_vacuum_eV": {"HSE06": -3.31, "screened hybrid": -3.24, "r²SCAN+rVV10": -3.43, "rev-vdW-DF2": -3.67, "r²SCAN+rVV10 with spin–orbit coupling": -3.44, "r²SCAN+rVV10 in the large cell": -3.39}, "above_the_valence_band_eV": {"HSE06": 1.9, "screened hybrid": 2.43, "r²SCAN+rVV10": 1.53, "rev-vdW-DF2": 1.12, "r²SCAN+rVV10 with spin–orbit coupling": 1.52, "r²SCAN+rVV10 in the large cell": 1.56}, "below_the_conduction_band_eV": {"HSE06": 0.33, "screened hybrid": 0.65, "r²SCAN+rVV10": 0.34, "rev-vdW-DF2": 0.39, "r²SCAN+rVV10 with spin–orbit coupling": 0.27, "r²SCAN+rVV10 in the large cell": 0.31}, "notes_on_the_results": {"caution": ["A carrier spreads over the cell, so this is a shallow, band-like level whose depth is mostly set by the cell's size, above all in the screened hybrid. In r²SCAN+rVV10 it moves by +0.02 eV from Γ to the zone's boundary. At the charge 0, r²SCAN+rVV10 has another shape or spin than HSE06, and rev-vdW-DF2 starts from that."]}}, {"transition": "(0/-1)", "caution": "Some of these results are doubtful; see the notes after them.", "from_the_vacuum_eV": {"HSE06": -2.8, "screened hybrid": -2.84, "r²SCAN+rVV10": -2.94, "rev-vdW-DF2": -3.22, "r²SCAN+rVV10 with spin–orbit coupling": -2.96, "r²SCAN+rVV10 in the large cell": -2.95}, "above_the_valence_band_eV": {"HSE06": 2.41, "screened hybrid": 2.83, "r²SCAN+rVV10": 2.01, "rev-vdW-DF2": 1.57, "r²SCAN+rVV10 with spin–orbit coupling": 2.0, "r²SCAN+rVV10 in the large cell": 2.0}, "below_the_conduction_band_eV": {"HSE06": -0.18, "screened hybrid": 0.25, "r²SCAN+rVV10": -0.14, "rev-vdW-DF2": -0.06, "r²SCAN+rVV10 with spin–orbit coupling": -0.21, "r²SCAN+rVV10 in the large cell": -0.13}, "notes_on_the_results": {"caution": ["A carrier spreads over the cell at one of the two charges, so this value depends on the cell's size. In r²SCAN+rVV10 it moves by +0.08 eV from Γ to the zone's boundary. In HSE06 and the screened hybrid the perfect sheet's own level for trapped electrons is deeper than this one or within 0.2 eV of it, so in this step the defect holds them little better, if at all. At the charge 0, r²SCAN+rVV10 has another shape or spin than HSE06, and rev-vdW-DF2 starts from that."]}}], "agreement_of_the_methods": "HSE06, r²SCAN+rVV10 and rev-vdW-DF2 agree on the sign of the formation energy from the elements, and span 0.23 eV, or 58% of the largest. HSE06, screened hybrid, r²SCAN+rVV10 and rev-vdW-DF2 agree on its charge at mid-gap. From the vacuum, the 4 functionals' (+1/0) levels span 0.43 eV, or 19% of HSE06's gap. From the vacuum, the 4 functionals' (0/-1) levels span 0.42 eV, or 19% of HSE06's gap.", "states": [{"charge": 1, "method": "HSE06", "net_spin_μB": 0, "structure": "One Na lies 1.69 Å beyond the sheet's outer plane of atoms, with 2 S at 2.83 Å and 2 Sn at 3.05 and 3.25 Å. The sheet bends by 0.1 Å across the cell.", "Bader_charges_e": ["Na +0.88"], "one_electron_levels_in_the_gap_eV": {"HSE06": [], "r²SCAN+rVV10 with spin–orbit coupling": []}, "charge_correction_eV": 0.64, "nearest_atoms": ["Na 0.00 0.00 3.23", "S -1.92 0.69 1.27", "S 1.94 0.69 1.27", "Sn 0.01 -2.49 1.47", "Sn 0.01 2.67 1.38"], "next_states_found": [{"higher_by_eV": {"HSE06": 0.09}, "net_spin_μB": 0, "structure": "One Na lies 1.93 Å beyond the sheet's outer plane of atoms, with 1 S at 2.69 Å and 2 Sn at 3.22 Å."}]}, {"charge": 0, "method": "HSE06", "net_spin_μB": 1, "structure": "One Na lies 1.60 Å beyond the sheet's outer plane of atoms, with 2 S at 2.78 Å and 2 Sn at 3.02 and 3.21 Å. The sheet bends by 0.2 Å across the cell.", "Bader_charges_e": ["Na +0.87"], "electrons_spread_over_the_cell": 1, "one_electron_levels_in_the_gap_eV": {"HSE06": [], "r²SCAN+rVV10 with spin–orbit coupling": ["1.55: filled"]}, "nearest_atoms": ["Na 0.00 0.00 3.11", "S -1.95 0.63 1.23", "S 1.95 0.63 1.23", "Sn 0.00 -2.49 1.42", "Sn 0.01 2.68 1.35"], "next_states_found": [{"higher_by_eV": {"HSE06": 0.02}, "net_spin_μB": 1, "structure": "One Na lies 2.13 Å beyond the sheet's outer plane of atoms, with 1 S at 2.77 Å and 2 Sn at 3.35 Å."}, {"higher_by_eV": {"HSE06": 0.08}, "net_spin_μB": 1, "structure": "One Na lies 1.99 Å beyond the sheet's outer plane of atoms, in a hollow, with 2 S at 3.03 and 3.05 Å and 2 Sn at 3.12 and 3.19 Å."}]}, {"charge": -1, "method": "HSE06", "net_spin_μB": 0, "structure": "One Na lies 2.20 Å beyond the sheet's outer plane of atoms, with 1 S at 2.82 Å and 2 Sn at 3.41 Å.", "Bader_charges_e": ["Na +0.53"], "one_electron_levels_in_the_gap_eV": {"HSE06": ["1.96: filled, 47% on Sn, 26% on Na, 26% on S"], "r²SCAN+rVV10 with spin–orbit coupling": ["1.60 (×2): filled"]}, "charge_correction_eV": 0.54, "nearest_atoms": ["Na 0.00 0.00 3.58", "S 0.00 0.95 0.92", "Sn -1.96 -1.74 1.40", "Sn 1.97 -1.74 1.40", "Sn -1.97 2.64 1.42", "Sn 1.98 2.65 1.42"]}], "lowest_neutral_shapes_of_the_search": [{"method": "r²SCAN+rVV10, roughly, in the small cell", "above_the_lowest_eV": 0.0, "net_spin_μB": 1, "structure": "One Na lies 2.15 Å beyond the sheet's outer plane of atoms, with 1 S at 2.76 Å and 2 Sn at 3.33 and 3.38 Å."}, {"method": "r²SCAN+rVV10, roughly, in the small cell", "above_the_lowest_eV": 0.04, "net_spin_μB": 1, "structure": "One Na lies 1.97 Å beyond the sheet's outer plane of atoms, in a hollow, with 2 S at 2.97 and 3.06 Å and 2 Sn at 3.08 and 3.13 Å."}, {"method": "r²SCAN+rVV10, roughly, in the small cell", "above_the_lowest_eV": 0.04, "net_spin_μB": 1, "structure": "One Na lies 2.05 Å beyond the sheet's outer plane of atoms, with 1 S at 2.85 Å and 2 Sn at 3.11 and 3.20 Å."}], "run_times": ["r²SCAN+rVV10 single point in our DFT code (48 atoms): 20 s on 4 vCPUs (AMD EPYC).", "r²SCAN+rVV10 rough relaxations of the search, up to eight in turn, in our DFT code, 14 runs (49 atoms): 75 to 3,968 s each on 4 vCPUs (AMD EPYC 9755).", "relaxations with a learned potential, and not DFT (49 atoms): 6 s on one shared H100.", "r²SCAN+rVV10 single point in our DFT code, 5 runs (100 to 101 atoms): 27 to 123 s each on 16 vCPUs (AMD EPYC, AMD EPYC 9755).", "r²SCAN+rVV10 relaxation in our DFT code, 10 runs (101 atoms): 106 to 534 s each on 16 vCPUs (AMD EPYC 9755, AMD EPYC 9845).", "HSE06 single point in our DFT code (100 atoms): 14 s on one H100.", "HSE06 relaxation in our DFT code, 7 runs (101 atoms): 12 to 18 s each on one H100.", "HSE06 search for a lower electronic state in our DFT code, 5 runs (101 atoms): 26 to 45 s each on one H100.", "r²SCAN+rVV10 search for a lower electronic state in our DFT code, 5 runs (101 atoms): 229 to 529 s each on 16 vCPUs (AMD EPYC 9755).", "screened hybrid single point in our DFT code (100 atoms): 29 s on one H100.", "screened hybrid single point with a search for a lower electronic state in our DFT code, 3 runs (101 atoms): 34 to 85 s each on one H100.", "rev-vdW-DF2 single point in our DFT code (100 atoms): 29 s on 16 vCPUs (AMD EPYC).", "rev-vdW-DF2 relaxation with a search for a lower electronic state in our DFT code, 3 runs (101 atoms): 148 to 355 s each on 16 vCPUs (AMD EPYC 9755).", "r²SCAN+rVV10 spin–orbit single point in our DFT code (100 atoms): 15 s on one H200.", "r²SCAN+rVV10 spin–orbit single point with a search for a lower electronic state in our DFT code, 3 runs (101 atoms): 12 to 29 s each on one H100.", "r²SCAN+rVV10 single point in our DFT code (196 atoms): 10 s on one H200.", "r²SCAN+rVV10 relaxation in our DFT code, 3 runs (197 atoms): 16 to 24 s each on one H100."]}